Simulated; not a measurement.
{"material": "amorphous SiO₂/largely crystalline HfO₂ with an oxide layer of 75% La and 25% Tl", "family": "dipole layers between amorphous silica and largely crystalline hafnia", "design": {"dopant": "Tl", "codopant": "La", "share": 75}, "added_cations_1e14_per_cm2": {"La": 5.44, "Tl": 1.81}, "method": "Learned potentials made this structure. NEP89 quenched the two films, and PET-MAD relaxed them, and then, with every mass set to 25 u, melted the middle of the stack at 5000 K, held it at 3200 K for 4.5 ps, cooled it to 1400 K in 9 ps and then to 100 K, and relaxed it. r²SCAN at 500 eV (PAW, Γ point, dipole correction) then relaxed it for up to 12 steps, towards 0.12 eV/Å. Atoms tagged 0 stayed where the potentials put them, and those tagged 2 moved as one body. The undoped stacks' and crystalline oxides' values were calculated beforehand in the DFT code, with the same PAW files. A threshold shift is the vacuum step of a blank, which is the same stack with a layer of HfO₂, less this stack's.", "check_against_measurements": "This method missed its check: for six elements, differences between mean shifts were 0.32 V off, where 0.25 was allowed and predicting no change gives 0.44. That supports a large change's direction, and not its size. The other quantities are unchecked. No measured shift was compared for Tl.", "limits": "There is no silicon channel, gate metal or fixed charge, and the layer was put at the interface by hand. The potentials have no explicit long-range electrostatics. PET-MAD's energies favour large dipoles more than r²SCAN's do, so it probably exaggerates differences between layers. The slab's free faces can set its gap. The melt's height is fixed by an assumed volume for each oxide, which the added thickness mostly repeats.", "note": "This is one small glass. Its step scatters from glass to glass by 0.6 to 1.2 V, depending on the layer, so only the mean of many is a prediction. A state's shares are as the DFT code divides it among the atoms, and another division would give other shares.", "zero_of_the_shifts": "The blank only adds HfO₂ to HfO₂, which should shift nothing, yet its vacuum step lies 0.26 ± 0.05 V from that of the stack with no layer, for an unknown cause. So the zero of these shifts is unsure by about that much, and those from the blank were mostly more negative than the measured ones.", "threshold_shift_of_all_cells_V": {"mean": -0.825, "standard_error": 0.069, "cells": 127, "mean_from_the_stack_with_no_layer": -0.556}, "r2SCAN": {"vacuum_step_hafnia_less_silica_eV": 0.581, "slab_gap_eV": 3.83, "highest_filled_state_shares": {"O": 0.74, "Si": 0.01, "Hf": 0.03, "La": 0.02, "Tl": 0.21}, "lowest_empty_state_shares": {"O": 0.48, "Si": 0.11, "Hf": 0.1, "La": 0.13, "Tl": 0.18}, "threshold_shift_V": -1.035, "largest_force_left_eV_per_angstrom": 0.103, "dopants": {"La": {"effective_coordination_number": 5.26, "oxygen_bond_angstrom": 2.412, "share_of_its_oxygens_on_Si": 0.44, "share_of_its_oxygens_on_Hf": 0.62}, "Tl": {"effective_coordination_number": 3.43, "oxygen_bond_angstrom": 2.532, "share_of_its_oxygens_on_Si": 0.5, "share_of_its_oxygens_on_Hf": 0.62}}, "Si_O_Si_bridges": 41, "oxygens_on_one_Si": 13, "O_O_bonds": 0}, "structure_from_the_learned_potentials": {"cell_angstrom": [10.5, 10.5, 30.0], "elements": "O O Si Si Si O O O Si O O Si O O Si O Si O Si Si O O O O O Si O Si O O O O Si O Si Si O O Si O O O O Si O O O O O O Si O O Si O O O O O O Si O Si O Si Si O O O Si Si O O O O O O O Hf O O Hf O Hf O Hf Hf O Hf O Hf Hf O O Hf O O O Hf O O O O O O Hf O O Hf O O Hf O O Hf O Hf O Hf O Hf Hf Hf O Hf O Hf O O O Hf O O O O O O O O O Hf O O Hf O O La O Tl O La La La O La O Tl La O O O O", "tags": "111000111001100110111010000111100000001000100111101011110011111010111000221111211121221112211211222122211221112111112111122122111212121122111112111111111111111111", "positions_angstrom": [[7.153, 6.95, 11.94], [0.585, 0.536, 10.626], [1.189, 6.765, 11.249], [5.177, 0.056, 7.046], [10.236, 8.836, 7.431], [8.065, 0.122, 8.745], [6.354, 2.268, 12.79], [3.109, 10.151, 10.369], [1.88, 9.328, 15.496], [1.141, 4.42, 7.825], [4.697, 5.555, 5.865], [6.277, 0.602, 12.596], [0.889, 8.386, 11.205], [2.021, 5.082, 5.46], [1.091, 3.98, 6.259], [0.929, 2.145, 18.762], [6.785, 7.15, 10.344], [6.965, 6.523, 7.008], [10.327, 9.462, 10.579], [4.864, 4.847, 9.665], [1.177, 6.296, 9.69], [5.476, 10.496, 8.608], [8.04, 6.684, 9.442], [4.266, 1.364, 6.646], [8.49, 2.088, 7.016], [3.159, 6.142, 5.991], [2.283, 10.496, 5.675], [6.71, 10.238, 9.622], [2.51, 6.678, 12.122], [4.803, 0.1, 12.917], [5.413, 6.29, 10.205], [9.384, 10.019, 6.635], [2.674, 8.983, 6.189], [4.204, 9.258, 6.766], [2.622, 1.268, 6.659], [8.585, 3.684, 6.672], [8.774, 4.814, 7.852], [2.877, 6.382, 7.578], [2.269, 0.806, 9.782], [6.706, 0.15, 6.439], [2.934, 7.616, 5.307], [1.292, 8.655, 7.02], [4.887, 7.325, 13.359], [8.154, 0.487, 7.166], [1.854, 2.555, 6.08], [9.064, 9.438, 11.494], [3.258, 4.784, 9.535], [2.335, 0.175, 16.322], [5.363, 3.668, 10.665], [9.471, 7.399, 7.239], [5.328, 3.39, 12.266], [7.084, 4.106, 6.081], [2.134, 2.3, 10.439], [0.898, 2.006, 11.458], [6.524, 8.677, 10.011], [2.652, 3.024, 15.087], [10.009, 3.853, 5.826], [5.543, 4.683, 8.228], [7.338, 10.297, 13.526], [9.483, 4.365, 13.906], [10.496, 4.471, 12.689], [3.825, 3.028, 12.719], [6.131, 6.365, 13.136], [2.164, 1.002, 8.218], [2.457, 2.87, 13.541], [2.068, 5.464, 8.641], [10.445, 5.943, 11.977], [6.637, 0.555, 10.985], [5.612, 4.832, 12.965], [8.352, 6.4, 7.871], [6.032, 5.204, 6.755], [10.206, 9.215, 9.012], [9.431, 3.319, 23.049], [1.925, 10.18, 22.43], [9.883, 1.634, 21.14], [4.987, 0.326, 20.26], [3.518, 7.954, 20.926], [9.559, 5.12, 17.098], [3.368, 8.58, 22.878], [9.396, 6.988, 15.214], [6.556, 4.776, 19.876], [8.477, 9.019, 19.261], [10.01, 8.664, 24.693], [5.805, 3.713, 21.55], [1.956, 1.585, 24.355], [3.137, 1.544, 22.692], [8.258, 5.017, 15.524], [5.051, 5.642, 21.902], [0.637, 0.315, 17.613], [4.185, 3.362, 22.844], [8.742, 1.401, 22.844], [0.642, 10.497, 20.668], [1.75, 7.176, 18.119], [6.866, 4.736, 23.589], [5.997, 10.369, 21.827], [9.91, 1.573, 16.586], [9.822, 7.014, 22.808], [7.268, 7.727, 24.62], [5.993, 6.6, 23.668], [9.72, 0.126, 18.996], [9.936, 10.155, 22.553], [1.56, 3.536, 22.555], [2.037, 8.632, 24.508], [6.884, 2.014, 21.947], [9.393, 7.293, 18.406], [0.682, 6.906, 24.268], [1.779, 6.796, 22.57], [2.392, 1.642, 20.857], [5.407, 7.106, 20.569], [2.716, 5.087, 20.879], [1.948, 5.011, 24.578], [0.145, 6.941, 16.767], [5.931, 2.438, 17.645], [4.334, 5.632, 16.493], [7.864, 1.844, 17.34], [6.948, 5.225, 17.218], [8.776, 5.224, 22.81], [10.244, 8.708, 20.458], [2.556, 3.415, 19.865], [1.556, 1.652, 12.903], [3.628, 7.233, 17.524], [3.079, 5.156, 22.869], [0.568, 3.368, 24.249], [2.919, 8.059, 15.64], [8.438, 8.523, 23.215], [9.952, 1.403, 24.537], [8.096, 5.647, 18.817], [9.182, 4.981, 20.734], [7.519, 9.396, 20.904], [7.435, 10.317, 23.213], [5.176, 4.314, 18.117], [9.972, 5.194, 24.59], [10.31, 3.185, 11.602], [5.452, 8.372, 22.431], [7.444, 6.846, 22.157], [7.041, 7.36, 19.268], [3.998, 6.747, 23.93], [4.364, 0.004, 23.116], [0.844, 4.533, 19.237], [8.506, 3.163, 18.703], [9.974, 3.228, 19.946], [3.237, 3.508, 17.962], [4.67, 8.875, 17.785], [0.744, 10.253, 24.143], [1.875, 10.138, 19.095], [7.139, 6.323, 14.372], [3.197, 5.818, 14.434], [7.507, 10.346, 17.787], [6.495, 8.716, 16.221], [4.486, 6.158, 19.026], [4.17, 0.596, 18.312], [3.288, 9.054, 12.454], [8.69, 8.376, 13.521], [1.565, 4.227, 13.117], [1.09, 3.589, 16.778], [4.619, 3.211, 20.033], [9.178, 1.601, 14.1], [1.093, 6.775, 20.323], [1.4, 5.68, 15.825], [1.507, 9.433, 13.947], [7.856, 3.054, 15.697], [0.464, 9.031, 16.392]]}, "structure_after_r2SCAN": {"cell_angstrom": [10.5, 10.5, 30.0], "elements": "O O Si Si Si O O O Si O O Si O O Si O Si O Si Si O O O O O Si O Si O O O O Si O Si Si O O Si O O O O Si O O O O O O Si O O Si O O O O O O Si O Si O Si Si O O O Si Si O O O O O O O Hf O O Hf O Hf O Hf Hf O Hf O Hf Hf O O Hf O O O Hf O O O O O O Hf O O Hf O O Hf O O Hf O Hf O Hf O Hf Hf Hf O Hf O Hf O O O Hf O O O O O O O O O Hf O O Hf O O La O Tl O La La La O La O Tl La O O O O", "tags": "111000111001100110111010000111100000001000100111101011110011111010111000221111211121221112211211222122211221112111112111122122111212121122111112111111111111111111", "positions_angstrom": [[7.147, 6.95, 11.913], [0.534, 0.61, 10.628], [1.206, 6.856, 11.228], [5.177, 0.056, 7.046], [10.236, 8.836, 7.431], [8.065, 0.122, 8.745], [6.35, 2.392, 12.795], [3.098, 10.291, 10.418], [1.983, 9.588, 15.528], [1.141, 4.42, 7.825], [4.697, 5.555, 5.865], [6.287, 0.735, 12.581], [0.914, 8.476, 11.185], [2.021, 5.082, 5.46], [1.091, 3.98, 6.259], [1.092, 2.424, 18.841], [6.773, 7.196, 10.337], [6.965, 6.523, 7.008], [10.313, 9.514, 10.577], [4.863, 4.908, 9.661], [1.208, 6.348, 9.672], [5.476, 10.496, 8.608], [8.021, 6.72, 9.424], [4.266, 1.364, 6.646], [8.49, 2.088, 7.016], [3.159, 6.142, 5.991], [2.283, 10.496, 5.675], [6.71, 10.286, 9.641], [2.524, 6.772, 12.106], [4.818, 0.224, 12.892], [5.382, 6.383, 10.126], [9.384, 10.019, 6.635], [2.674, 8.983, 6.189], [4.204, 9.258, 6.766], [2.622, 1.268, 6.659], [8.585, 3.684, 6.672], [8.774, 4.814, 7.852], [2.877, 6.382, 7.578], [2.212, 0.891, 9.801], [6.706, 0.15, 6.439], [2.934, 7.616, 5.307], [1.292, 8.655, 7.02], [4.926, 7.445, 13.345], [8.154, 0.487, 7.166], [1.854, 2.555, 6.08], [9.033, 9.46, 11.461], [3.26, 4.784, 9.522], [2.449, 0.439, 16.334], [5.399, 3.784, 10.691], [9.471, 7.399, 7.239], [5.311, 3.506, 12.289], [7.084, 4.106, 6.081], [2.031, 2.404, 10.392], [0.835, 2.113, 11.459], [6.528, 8.738, 10.065], [2.675, 3.273, 15.05], [10.009, 3.853, 5.826], [5.543, 4.683, 8.228], [7.365, 10.47, 13.511], [9.475, 4.568, 13.897], [10.47, 4.605, 12.664], [3.793, 3.134, 12.664], [6.151, 6.453, 13.155], [2.164, 1.002, 8.218], [2.434, 3.034, 13.516], [2.068, 5.464, 8.641], [10.433, 6.054, 11.912], [6.641, 0.667, 10.962], [5.574, 4.935, 13.026], [8.352, 6.4, 7.871], [6.032, 5.204, 6.755], [10.206, 9.215, 9.012], [9.664, 3.638, 23.098], [2.159, 10.499, 22.48], [10.125, 1.949, 21.198], [5.249, 0.73, 20.338], [3.746, 8.292, 20.965], [9.688, 5.388, 17.148], [3.601, 8.899, 22.928], [9.427, 7.245, 15.29], [6.756, 5.099, 19.935], [8.7, 9.293, 19.338], [10.243, 8.982, 24.743], [6.031, 4.035, 21.606], [2.189, 1.904, 24.404], [3.37, 1.862, 22.742], [8.349, 5.262, 15.593], [5.272, 5.964, 21.955], [0.79, 0.602, 17.662], [4.418, 3.681, 22.894], [8.976, 1.719, 22.894], [0.866, 10.822, 20.728], [1.919, 7.379, 18.111], [7.1, 5.055, 23.639], [6.233, 10.69, 21.897], [10.074, 1.898, 16.658], [10.055, 7.332, 22.857], [7.502, 8.045, 24.669], [6.226, 6.919, 23.718], [9.901, 0.426, 19.062], [10.17, 10.474, 22.603], [1.794, 3.854, 22.605], [2.27, 8.95, 24.558], [7.13, 2.352, 21.992], [9.6, 7.557, 18.485], [0.916, 7.225, 24.318], [2.013, 7.114, 22.619], [2.63, 1.938, 20.897], [5.601, 7.416, 20.611], [2.935, 5.418, 20.924], [2.182, 5.329, 24.627], [0.264, 7.215, 16.799], [6.098, 2.728, 17.752], [4.417, 5.867, 16.514], [8.018, 2.135, 17.451], [7.08, 5.519, 17.268], [9.009, 5.542, 22.859], [10.472, 9.021, 20.509], [2.746, 3.727, 19.947], [1.529, 1.805, 12.894], [3.787, 7.51, 17.518], [3.313, 5.475, 22.919], [0.801, 3.687, 24.299], [3.018, 8.309, 15.652], [8.672, 8.842, 23.264], [10.185, 1.722, 24.586], [8.268, 5.937, 18.859], [9.386, 5.292, 20.784], [7.738, 9.704, 20.958], [7.669, 10.635, 23.262], [5.326, 4.607, 18.187], [10.206, 5.513, 24.639], [10.245, 3.297, 11.601], [5.686, 8.69, 22.481], [7.677, 7.167, 22.205], [7.228, 7.678, 19.285], [4.231, 7.065, 23.98], [4.597, 0.323, 23.166], [1.039, 4.821, 19.292], [8.683, 3.467, 18.784], [10.157, 3.534, 20.015], [3.404, 3.753, 18.029], [4.793, 9.188, 17.796], [0.977, 10.572, 24.192], [2.063, 10.452, 19.117], [7.183, 6.463, 14.372], [3.245, 5.956, 14.462], [7.703, 10.621, 17.838], [6.655, 9.006, 16.374], [4.683, 6.485, 19.04], [4.312, 0.895, 18.419], [3.303, 9.159, 12.487], [8.624, 8.513, 13.558], [1.54, 4.369, 13.069], [1.231, 3.866, 16.876], [4.804, 3.581, 20.097], [9.207, 1.822, 14.211], [1.273, 7.054, 20.369], [1.433, 5.93, 15.778], [1.593, 9.672, 13.978], [7.954, 3.298, 15.783], [0.584, 9.291, 16.445]]}, "run_times": ["melt and quench of 2 cells with the learned potential PET-MAD, 64 runs (162 atoms): 4,202 to 8,250 s each on 4 vCPUs (AMD EPYC).", "r²SCAN relaxation, 127 runs (162 atoms): 141 to 1,299 s each on 16 vCPUs (AMD EPYC, Intel Xeon).", "HSE06 single point, 4 runs (162 atoms): 503 to 770 s each on 16 vCPUs (AMD EPYC, Intel Xeon)."]}